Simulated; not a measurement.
{"formula": "BaFeSi", "space_group": "Cmcm", "property": "relaxed structure and formation energy", "method": {"name": "r²SCAN+rVV10", "program": "dft", "known_error": "On layered crystals in our tests, it missed measured formation enthalpies by 0.08 eV per atom and volumes by 1.9% on average. Its competing phases and elements may have used any of our builds. Put on one zero, their energies agreed within 0.13 meV per atom in nine of ten, but about one magnetic run in fifty ended in another state."}, "notes": ["A learned potential took the relaxation's first steps, and DFT finished it. No distortion of lower symmetry was looked for, except any that an order of spins or orbitals brings, so the crystal may be unstable against one.", "The hull is built from a list of measured and predicted phases of these elements, in the same method. Most of those were relaxed by a learned potential and then loosely by DFT, which in a few left the potential's cell as it was.", "In our tests the cohesive energies of 22 transition metals missed by 0.4 eV per atom on average, and a compound carries its elements' errors in proportion.", "The states at the Fermi level are averaged over about 0.1 eV.", "The formation energy is relative to bcc Ba, ferromagnetic bcc Fe and diamond Si.", "Our list of phases has no other structure of this formula, so none was compared.", "r²SCAN puts the magnetic metals Cr, Fe and Co too low in energy beside many of their compounds, so one that has been made can seem unstable, most of all where that element is among its competing phases. In our tests, the formation energies of CoSb, Co₂P, Zr₂Co, HfCo₂, FeGe, FeSi and Cr₃Si lay about 0.1 to 0.2 eV per atom above measured ones, but those of Pt's alloys with Cr or Fe (CrPt₃, FePt, FePt₃ and Fe₃Pt) lay about as far below.", "r²SCAN+rVV10 can give a metal moments that are too large, or that the real one lacks, and can choose the wrong order."], "caution": "Some of these results are doubtful; see the notes after them.", "structure": {"cell": {"a": 4.196, "b": 19.706, "c": 4.084}, "sites": [["Ba", "4c", 0, 0.1091, 0.25], ["Fe", "4c", 0, 0.7549, 0.25], ["Si", "4c", 0, 0.3054, 0.25]], "relaxed_in": "r²SCAN+rVV10", "before_relaxation": {"source": "a calculated one from the Alexandria database", "space_group": "Cmcm", "cell": {"a": 4.112, "b": 19.625, "c": 4.123}, "sites": [["Ba", "4c", 0, 0.1112, 0.25], ["Fe", "4c", 0, 0.75, 0.25], ["Si", "4c", 0, 0.2996, 0.25]]}}, "values": {"formation_energy_eV_per_atom": -0.237, "energy_above_hull_meV_per_atom": 153, "cohesive_energy_eV_per_atom": 4.23, "band_gap_eV": 0.0, "states_at_fermi_level_per_eV_per_atom": 0.61, "unenhanced_sommerfeld_coefficient_mJ_per_K2_per_mol_of_atoms": 1.44, "density_g_per_cm3": 4.35, "volume_Å3_per_atom": 28.14, "magnetic_order": "antiferromagnetic", "kind_of_order_is_decided_in_this_method": true, "net_moment_μB_per_formula_unit": 0.0, "dimensions_of_bonding": 2, "is_polar": false, "nearest_neighbours_Å": {"Fe–Si": 2.32, "Ba–Fe": 3.37}, "neighbours": {"Ba": "4 Fe (2 at 3.37 and 2 at 3.56 Å), 4 Si at 3.38 Å and 4 Ba (2 at 4.08 and 2 at 4.20 Å) [1 more Si at 3.87 Å]", "Fe": "4 Si (2 at 2.32 and 2 at 2.36 Å), 4 Fe at 2.93 Å and 4 Ba (2 at 3.37 and 2 at 3.56 Å)", "Si": "4 Fe (2 at 2.32 and 2 at 2.36 Å) and 4 Ba at 3.38 Å [1 more Ba at 3.87 Å]"}, "shortest_distances_of_other_pairs_Å": {"Si–Si": 3.65}, "lowest_mixture_of_other_formulas": [{"formula": "Ba3Si2", "space_group": "P4_32_12", "share_of_atoms": 0.556, "formation_energy_eV_per_atom": -0.518, "structure_is_by_analogy": true}, {"formula": "Fe3Si", "space_group": "Pm-3n", "share_of_atoms": 0.444, "formation_energy_eV_per_atom": -0.229, "structure_is_from": "our own calculations"}], "energy_above_that_mixture_meV_per_atom": 153}, "notes_on_the_results": {"notes": ["In a separate calculation of its elastic constants at 0 K, a strain lowered the structure's energy, so it came out mechanically unstable. These values are for it undistorted.", "The strongest bonds, judged by their lengths, form layers, and the shortest contact between those is Ba–Ba at 4.76 Å.", "The Fe₃Si in the mixture lies 10 meV per atom below a measured form, which is in space group Fm-3m (COD 9015475)."]}, "run_times": {"relaxation_and_ground_state": ["The learned potential PET-OMat, first guess at the structure, which DFT may not use (6 atoms): 7 s on 4 vCPUs (AMD EPYC).", "r²SCAN+rVV10 single point, 10 runs (6 atoms): from 8 s (243 k-points, light settings) to 43 s (243 k-points, spin-polarised, light settings) on 4 vCPUs (AMD EPYC), summing to 3.4 min.", "r²SCAN+rVV10 single point, 10 runs (spin-polarised): from 10 s (12 atoms, 100 k-points, light settings) to 23 s (12 atoms, 144 k-points, light settings) on 16 vCPUs (AMD EPYC), summing to 2.4 min.", "r²SCAN+rVV10 relaxation, 10 runs (spin-polarised): from 16 s (6 atoms, 270 k-points, 6 steps) to 74 s (12 atoms, 120 k-points, 11 steps) on 16 vCPUs (AMD EPYC), summing to 6.5 min.", "r²SCAN+rVV10 single point with band energies (12 atoms, 288 k-points, bands at 156 k-points, spin-polarised): 31 s on 16 vCPUs (AMD EPYC).", "Together these used 2.7 vCPU-hours."]}}